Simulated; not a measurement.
{"formula": "BaMgAgBi2", "space_group": "I-4m2", "property": "plasma frequency and Fermi velocity", "method": {"name": "r²SCAN+rVV10", "program": "The DFT code and BoltzTraP2 26.3.1", "known_error": "In our tests on 28 metals, its plasma frequencies missed the measured ones by 13% in the median and were mostly too high, most of all in the magnets Fe and FeSn, at 1.7 and 2.6 times the measured."}, "notes": ["BoltzTraP2 interpolated the bands from 338 irreducible k-points. The sums over the Fermi surface are at 300 K, without spin–orbit coupling. The plasma frequency is Drude's, unscreened. All electrons are taken to have one mean free path λ, which isn't calculated. Correlations that make electrons heavier are left out."], "structure": {"cell": {"a": 4.656, "c": 13.933}, "sites": [["Ba", "2a", 0, 0, 0], ["Mg", "2c", 0, 0.5, 0.25], ["Ag", "2d", 0, 0.5, 0.75], ["Bi", "4e", 0, 0, 0.3778]], "relaxed_in": "r²SCAN+rVV10", "starting_structure": "a calculated one from the Alexandria database"}, "values": {"plasma_frequency_eV": 3.34, "rms_fermi_velocity_1e5_m_per_s": 5.79, "resistivity_times_mean_free_path_1e-16_ohm_m2": 27.3, "lowest_plasma_frequency_eV": 2.83, "highest_plasma_frequency_eV": 4.18, "resistivity_times_mean_free_path_along_best_axis_1e-16_ohm_m2": 19.6, "resistivity_times_mean_free_path_along_worst_axis_1e-16_ohm_m2": 34.1}, "ground_state": {"method": "r²SCAN+rVV10", "program": "dft", "energy_above_hull_meV_per_atom": 84, "magnetic_order": "none"}, "notes_on_the_results": {"notes": ["The plasma frequency is 2.83 eV in the ab plane and 4.18 along c, with a root mean square of 3.34. On their own k-mesh, these sums have 0.38 states per eV and atom at the Fermi level.", "The resistivity times λ is 34.1 × 10⁻¹⁶ Ω m² in the ab plane and 19.6 along c, with a harmonic mean of 27.3.", "The remaining notes are on the crystal's structure and ground state.", "Spin–orbit coupling takes the ground state's density of states at the Fermi level from 0.39 to 0.31 per eV per atom."]}, "run_times": {"this_property": ["r²SCAN+rVV10 single point with band energies, 2 runs (5 atoms, 288 k-points): 16 s (bands at 60 k-points) and 18 s (bands at 153 k-points) on 4 vCPUs (AMD EPYC).", "r²SCAN+rVV10 single point with band energies, 3 runs (5 atoms, 288 k-points): from 10 s (bands at 338 k-points) to 12 s (bands at 320 k-points) on 16 vCPUs (AMD EPYC), summing to 33 s.", "BoltzTraP2, band interpolation and Boltzmann transport, 3 runs (5 atoms, 3 bands): from 4 s (60 irreducible k-points) to 6 s (338 irreducible k-points) on 4 vCPUs (AMD EPYC), summing to 14 s.", "Together these used 12 vCPU-minutes."]}}